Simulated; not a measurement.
{"property": "adsorption energy", "adsorbate": "HCl", "adsorbate_name": "hydrogen chloride", "adsorbate_formula": "HCl", "surface": "bare cubic TaN(100), distorted", "series": ["Adsorption of the hydrides of Si, P, S and Cl on bare cubic TaN(100), distorted, changing the element", "Adsorption of the hydrogen halides on bare cubic TaN(100), distorted, changing the halogen", "Adsorption of chlorinating gases on bare cubic TaN(100), distorted, changing the gas", "Adsorption of HCl on the bare (100) faces of cubic nitrides and carbides, changing the compound"], "definition": "The energy of the slab with one adsorbate, less those of the relaxed clean slab and the free adsorbate, so that a negative one means binding. It has no zero-point, thermal or spin–orbit term.", "method": "Plane-wave PAW DFT, with a dipole correction and Gaussian smearing of 0.2 eV, extrapolated to none. r²SCAN+rVV10 relaxed the slabs at a cutoff of 570 eV with a Γ-centred 3×3 mesh. rev-vdW-DF2, vdW-DF2 and RPBE each relaxed the lowest structure and its references again, with no search of its own (so a looser form may be lower in it) and with the slab scaled to its own lattice, at 510 eV (570 for vdW-DF2). The free adsorbate is in a box, at Γ with 0.01 eV of smearing. The DFT code's cutoffs are the middle of a smooth edge, and its single points have its search for lower electronic states. The slab's runs have no spin.", "slab": "The slab was cut from the bulk crystal, with 3 atomic layers. The lowest is held at the bulk's places. The best arrangements from annealing with the learned potential PET-MAD-S were at most 0.01 eV lower in DFT. Its cell has 48 Ta and 48 N, and one adsorbate on one side, which is 0.65 per nm².", "search": "The learned potential PET-MAD with D3 and another learned potential proposed poses from 208 starts and 48 further moves. DFT took a few steps in 18 trials, and went on to relax 11. The search was for the whole molecule, and didn't look for its reactions, whose products may lie much lower. Starts were put in contact, so a barrier may lie between the gas and a structure here.", "known_errors": "Against 5 measured energies of small molecules on RuO₂, IrO₂ and TiN, r²SCAN+rVV10 failed our check. It missed them by 0.47 eV on average (41% of their mean), mostly binding too strongly. The other methods' errors in the energies were 31% in rev-vdW-DF2, 17% in vdW-DF2 and 36% in RPBE. None of those adsorbates split or took the slab's atoms. Against the RPA on its own structures, on Cu, Ru, Mo and TiN, r²SCAN+rVV10 bound molecules more strongly by 0.42 eV on average (44%, in 38 cases), and atoms and radicals by 0.45 eV (12%, in 17). rev-vdW-DF2 did so by 21% and 13%. In 70 random cases, two searches that were at least as thorough as this one differed by over 0.05 eV in five (by up to 1.2 eV, or about 50%), and in a sixth only one of them found a minimum with the molecule whole. So a lower structure is missed in a few per cent or more. In 25 cases, 1.3 to 2 times the area moved the energy by 0.02 eV on average (1%), and 0.19 at most. On ten metallic faces two more held layers moved CO's and O's energies by 0.06 eV on average (2%), and by 0.13 at most. ", "notes": ["Real cubic TaN has vacancies. This perfect, thin slab distorts, which lifts one top N in four and lowers the energy by about 0.17 eV for each top Ta. That pattern is this cell's, not a measured one, and an adsorbate can change it.", "The energies here count from a higher, metastable form."], "outcome": "No start stayed whole when DFT relaxed it, even one that began with no bond to the surface, so there is no value for the whole adsorbate. The rest is for the lowest product of those starts or of the same at other sites, which needn't be the lowest that there is.", "energy_of_that_product_eV": {"r²SCAN+rVV10": -2.87, "rev-vdW-DF2": -2.52, "vdW-DF2": -2.65, "RPBE": -2.12}, "agreement": "The 4 functionals agree on the sign. They span 0.75 eV, or 26% of r²SCAN+rVV10's value.", "in_r²SCAN+rVV10": {"geometry": {"about": "A bond here is a distance within 0.4 Å of the sum of two covalent radii, or 0.3 Å with H.", "binding": "It is split into Cl (bonded to the surface's Ta) and H (bonded to the surface's Ta). Within the adsorbate 1 Cl–H bond opened.", "bonds_to_the_surface": {"adsorbate Cl to surface Ta (which had 5 N among its neighbours)": {"ang": [2.39], "bond_index_ICOBI": [0.72]}, "adsorbate H to surface Ta (which had 5 N among its neighbours)": {"ang": [1.78], "bond_index_ICOBI": [0.75]}}, "height_of_its_lowest_Cl_over_the_outermost_N_ang": 2.22, "largest_move_in_the_slab_but_for_H_ang": {"N": 0.41}, "shortest_distance_to_its_periodic_images_ang": 9.6}, "rVV10's_term_within_the_whole_eV": -0.15, "bader_charges_e": {"net_on_the_adsorbate's_atoms": -1.14, "at_its_closest_bonds_before_and_after": {"adsorbate Cl": [-0.29, -0.67], "adsorbate H": [0.29, -0.47], "surface Ta (which had 5 N among its neighbours)": [1.82, 2.12]}}, "dipole_of_the_free_adsorbate_debye": 1.12, "work_function_clean_and_covered_eV": [3.35, 3.98], "d_band_centre_of_the_clean_site_from_the_fermi_level_eV": {"Ta": 0.56}, "other_relaxed_structures": [{"binding": "It is split into Cl (bonded to the surface's Ta) and H (bonded to the surface's Ta). Within the adsorbate 1 Cl–H bond opened.", "energy_from_the_same_zero_eV": -2.68}], "structure": {"about": "In Å, from the slab's nearest atom, with z along the outward normal.", "cell_ang": [[12.409, 0.0, 0.0], [0.0, 12.409, 0.0], [0.0, 0.0, 22.0]], "adsorbate": ["Cl 3.21 3.11 2.35", "H -0.11 0.08 1.78"], "nearest_atoms_of_the_slab": ["Ta 0.00 0.00 0.00", "Ta 2.97 3.00 -0.03", "N 1.59 1.41 0.20", "N -1.63 1.50 -0.05", "N 1.48 -1.66 0.14", "N -1.59 -1.64 -0.03", "N 4.62 4.62 -0.08", "N 1.45 4.60 0.11", "N 4.66 1.47 -0.10", "Ta 0.06 2.92 -0.18", "Ta -3.26 -0.18 -0.16", "Ta 3.02 -0.15 -0.20", "Ta 0.10 -3.30 -0.15"]}}, "as_the_other_functionals_relaxed_it": {"rev-vdW-DF2": {"lattice_longer_by_percent": 0.4, "bond_from_its_Cl_to_Ta_ang": 2.4}, "vdW-DF2": {"lattice_longer_by_percent": 2.9, "bond_from_its_Cl_to_Ta_ang": 2.43}, "RPBE": {"lattice_longer_by_percent": 1.2, "bond_from_its_Cl_to_Ta_ang": 2.42}}, "orbital_levels_from_the_vacuum_eV": {"about": "An empty level within 1.2 eV of the vacuum is left out.", "r²SCAN+rVV10": {"free_adsorbate": {"highest_filled": -8.34}}}, "runs_below": "They are those on the slab with its adsorbate, and any that ran out of memory. The references' had like inputs, and are left out with their warnings. The first steps were stopped after six on purpose, which the DFT code can call a failure.", "run_times": ["run in the DFT code that needed more memory, 21 runs: 114 to 418 s each on 8 vCPUs (AMD EPYC).", "relaxations with a learned potential, and not DFT, 2 runs (98 atoms): 3 to 26 s each on one shared H100.", "anneals by molecular dynamics, and relaxations with a learned potential, and not DFT (98 atoms): 39 s on one shared H100.", "search for poses with the learned potential PET-MAD-S 1.6.0 and D3 (98 atoms): 631 s on 16 vCPUs (AMD EPYC).", "r²SCAN+rVV10 first steps from several poses in the DFT code, 5 runs (98 atoms): 645 to 1,122 s each on 16 vCPUs (AMD EPYC).", "r²SCAN+rVV10 relaxation, 11 runs (98 atoms): 263 to 1,288 s each on 16 vCPUs (AMD EPYC).", "r²SCAN+rVV10 single point, 2 runs (98 atoms): 246 to 547 s each on 16 vCPUs (AMD EPYC).", "rev-vdW-DF2 relaxation (98 atoms): 247 s on 16 vCPUs (AMD EPYC).", "rev-vdW-DF2 single point (98 atoms): 80 s on 16 vCPUs (AMD EPYC).", "vdW-DF2 relaxation (98 atoms): 324 s on 16 vCPUs (AMD EPYC).", "vdW-DF2 single point (98 atoms): 87 s on 16 vCPUs (AMD EPYC).", "RPBE relaxation (98 atoms): 389 s on 8 vCPUs (AMD EPYC).", "RPBE single point (98 atoms): 74 s on 16 vCPUs (AMD EPYC)."]}